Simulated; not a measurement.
{"formula": "YCu6O8", "space_group": "Fm-3m", "property": "magnetocrystalline anisotropy and orbital moments", "method": {"name": "r²SCAN with spin–orbit coupling, by second variation with a local stand-in for r²SCAN's exchange–correlation kernel in the spins' response", "program": "dft", "known_error": "On 20 ferromagnetic metals in our tests, given their measured structures and orders, it had the measured easy direction for 15 and the anisotropy constant within a factor of two for 10, but another order can reverse its sign."}, "notes": ["These values belong to the calculated collinear order, which may well not be the real one, and another order would have others.", "The finest k-mesh has 1,728 points, with 114 empty bands and a smearing of 0.1 eV.", "In the calculated order, spins are opposed in half of the Cu–Cu pairs at 3.26 Å and in all at 4.61 Å. The real crystal's pattern can be another.", "The remaining notes are on the crystal's structure and ground state.", "Without a U, r²SCAN can turn an insulating oxide or halide with moments into a metal.", "r²SCAN can give a metal moments that are too large, or that the real one lacks, and can choose the wrong order."], "caution": "The crystal's structure or ground state is in some doubt; see the notes after the results.", "values": {"anisotropy_constant_MJ_per_m3": null}, "structure": {"cell": {"a": 9.224}, "sites": [["Y", "4a", 0, 0, 0], ["Cu", "24d", 0, 0.25, 0.25], ["O", "32f", 0.1444, 0.1444, 0.1444]], "relaxed_in": "r²SCAN", "starting_structure": "a calculated one, made by putting other elements into a structure from the Materials Project or the Crystallography Open Database and relaxing it with the learned potential PET-OMat"}, "ground_state": {"method": "r²SCAN", "program": "dft", "energy_above_hull_meV_per_atom": 57, "magnetic_order": "ferrimagnetic"}, "notes_on_the_results": {"notes": ["None of the figures below is given as a value, since it is an oxide or a halide that comes out as a metal, which is often false and then spoils the anisotropy.", "Spin–orbit coupling is added to the collinear state by second variation. In r²SCAN the spin moments within atomic spheres are Cu 0.54 and −0.34; O 0.19 and −0.01 μB. The net spin moment gives μ₀M = 0.05 T.", "The easy axis comes out as [1 −1 −1]. Spins at right angles to it, along [110], cost 0.044 meV per magnetic atom more, so K = 0.217 MJ/m³, to within about 0.125 from the k-points and their smearing. The order has less symmetry than the crystal, and these directions are for one of its domains.", "Orbital moments within atomic spheres, in second variation, with the spins along [1 −1 −1] and then along [110], and positive where parallel to the atom's spin: Cu 0.026 and 0.027 μB.", "The remaining notes are on the crystal's structure and ground state.", "In its magnetic order, a distortion strains the crystal by up to 0.5% and shifts atoms by up to 0.02 Å, which is averaged out in the structure that is given."]}, "run_times": {"this_property": ["r²SCAN single point with force-theorem magnetic anisotropy, 2 runs (15 atoms, 6×6×6 k-mesh, spin-polarised): 34 s and 2.1 min (12×12×12 k-mesh for the non-self-consistent bands) on 16 vCPUs (AMD EPYC).", "pymatgen, Ewald sums of magnetic dipoles: 1 s on 4 vCPUs (AMD EPYC).", "Together these used 43 vCPU-minutes."]}}